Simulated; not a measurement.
{"formula": "K3TaTeSe3", "space_group": "R3m", "property": "effective masses", "method": {"name": "r²SCAN+rVV10 without spin–orbit coupling or phonons, as the bare bands' conductivity masses, averaged over each edge's carriers at 300 K", "program": "The DFT code and BoltzTraP2 26.3.1", "known_error": "In our tests against HSE06 with spin–orbit coupling, r²SCAN's mean masses were 8% off for the electrons of 12 semiconductors and 13% off for the holes of nine, which were mostly too light."}, "notes": ["A carrier's mass is the harmonic mean over directions.", "The distance to the next band is the least at one k-point, among the states within 0.1 eV of the edge.", "Spin–orbit coupling on its heavy atoms can change the masses markedly.", "Coordinates of k are in the reciprocal axes of the conventional cell.", "The remaining notes are on the crystal's structure and ground state.", "The gap in r²SCAN+rVV10 is typically 20 to 30% too narrow, by our tests.", "With spin–orbit coupling a gap in r²SCAN+rVV10 is usually too narrow, so it needn't be nearer the real one than the gap without."], "values": {"electron_mass_mₑ": 1.3, "electron_masses_by_direction_mₑ": {"in the ab plane": 1.8, "along c": 0.89}, "electron_density_of_states_mass_mₑ": 2.3, "effective_density_of_conduction_states_at_300_K_per_cm3": 8.8e+19, "conduction_bottom_at": "zone-boundary point k = (0, 1, 0.5)", "distance_to_the_next_conduction_band_eV": 0.0, "hole_mass_mₑ": 1.5, "hole_masses_by_direction_mₑ": {"in the ab plane": 1.7, "along c": 1.2}, "hole_density_of_states_mass_mₑ": 3.2, "effective_density_of_valence_states_at_300_K_per_cm3": 1.4e+20, "valence_top_at": "zone-boundary point k = (0, 1, 0.5)", "distance_to_the_next_valence_band_eV": 0.0}, "structure": {"cell": {"a": 10.882, "c": 7.75}, "sites": [["K", "9b", 0.1498, 0.8502, 0], ["Ta", "3a", 0, 0, 0.6227], ["Te", "3a", 0, 0, 0.2773], ["Se", "9b", 0.2146, 0.7854, 0.3972]], "relaxed_in": "r²SCAN+rVV10", "starting_structure": "a calculated one from the Open Quantum Materials Database"}, "ground_state": {"method": "r²SCAN+rVV10", "program": "dft", "energy_above_hull_meV_per_atom": 3, "magnetic_order": "none"}, "notes_on_the_results": {"notes": ["Two bands meet at the conduction bottom, to within 5 meV."]}, "run_times": {"this_property": ["r²SCAN+rVV10 single point with band energies, 2 runs (8 atoms, 54 k-points): 17 s (bands at 32 k-points) and 17 s (bands at 1 k-point) on 4 vCPUs (Intel Xeon).", "r²SCAN+rVV10 single point with band energies, 4 runs (8 atoms, 54 k-points): from 16 s (bands at 156 k-points) to 31 s (bands at 320 k-points) on 16 vCPUs (Intel Xeon), summing to 84 s.", "BoltzTraP2, band interpolation and Boltzmann transport (8 atoms, 5 bands, 371 irreducible k-points): 5 s on 4 vCPUs (AMD EPYC).", "Together these used 25 vCPU-minutes."]}}